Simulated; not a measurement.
{"material": "amorphous Hf₆₀Al₁₆Zr₁₆Ba₈ oxide", "nominal_atomic_percent": {"Al": 5.63, "Ba": 2.82, "Hf": 21.13, "O": 64.79, "Zr": 5.63}, "how_its_cells_were_made": "The learned potential PET-MAD-S 1.6 cooled 6 melts of about 100 atoms (starting temperature 4200 to 4500 K) at 92 to 99 K/ps, with its pressure corrected to DFT's, to 45% of their starting temperature, and then to 300 K in a few ps. VASP, in r²SCAN+rVV10 without spin, then relaxed each glass's atoms and volume at 0 K. Springs kept the hot anions from pairing. So fast a quench leaves more disorder than a real glass has, and the composition may really crystallise or unmix.", "cell": "Number 2 of 6. One cell's values scatter about the glass's.", "atoms_in_the_cell": {"Al": 6, "Ba": 3, "Hf": 22, "O": 66, "Zr": 5}, "structure": {"method": "A learned potential's quench, last relaxed in r²SCAN+rVV10 by our DFT code.", "cubic_cell_side_angstrom": 11.036, "positions_angstrom": {"Al": [[10.39, 2.89, 5.64], [5.68, 2.79, 0.4], [3.65, 10.75, 4.97], [9.71, 7.71, 3.54], [2.85, 10.81, 7.91], [10.7, 6.45, 10.42]], "Ba": [[2.87, 4.36, 1.81], [6.68, 8.43, 4.98], [3.72, 7.6, 7.19]], "Hf": [[5.78, 5.07, 5.65], [8.25, 8.01, 0.8], [0.9, 1.82, 3.34], [9.26, 2.45, 1.74], [10.22, 9.87, 10.19], [5.4, 9.97, 10.16], [2.14, 8.03, 10.06], [10.14, 7.96, 7.35], [0.92, 7.99, 1.85], [7.62, 4.89, 0.13], [8.38, 11.03, 6.5], [6.18, 1.54, 3.59], [0.85, 1.95, 0.08], [9.19, 10.54, 2.94], [1.64, 4.51, 8.68], [7.16, 7.55, 8.5], [3.29, 10.84, 2.04], [0.05, 1.02, 7.82], [0.74, 9.73, 5.18], [8.46, 4.52, 4.02], [5.33, 6.83, 0.58], [9.51, 4.61, 7.97]], "O": [[8.28, 8.68, 3.05], [4.04, 7.99, 10.56], [9.73, 10.63, 4.87], [10.25, 7.97, 5.33], [9.14, 4.18, 6.0], [9.81, 2.02, 10.87], [5.15, 2.11, 1.9], [9.29, 9.9, 0.89], [0.3, 3.12, 1.73], [2.73, 8.9, 2.33], [1.59, 6.47, 3.17], [10.98, 9.12, 3.27], [0.93, 9.27, 0.27], [4.14, 5.97, 5.0], [0.6, 0.45, 9.77], [2.54, 10.22, 6.26], [2.05, 1.28, 1.55], [10.95, 7.96, 9.34], [10.03, 7.39, 1.77], [4.25, 6.57, 2.21], [5.63, 2.4, 9.71], [6.29, 8.69, 0.58], [0.68, 1.56, 5.48], [1.15, 6.61, 0.34], [7.12, 1.15, 7.74], [5.72, 8.86, 8.49], [10.99, 10.0, 7.12], [4.0, 10.7, 0.28], [8.21, 3.84, 9.23], [2.6, 2.75, 3.87], [7.89, 1.06, 2.59], [7.48, 2.75, 0.46], [2.82, 4.09, 7.15], [9.92, 5.97, 3.94], [4.43, 0.12, 8.54], [5.52, 3.58, 6.87], [4.14, 1.29, 5.88], [4.64, 0.14, 3.5], [1.99, 3.32, 10.26], [9.04, 6.27, 10.82], [9.84, 2.76, 3.88], [2.07, 1.35, 7.72], [8.6, 4.33, 2.0], [7.13, 6.44, 1.48], [0.22, 6.17, 7.07], [8.83, 6.5, 7.85], [6.55, 6.33, 9.94], [6.93, 0.15, 10.45], [4.25, 9.0, 4.77], [7.22, 5.94, 4.55], [7.03, 0.19, 5.05], [8.51, 8.64, 9.83], [5.5, 4.58, 0.48], [2.0, 10.97, 3.91], [6.15, 6.55, 6.97], [6.66, 3.36, 4.3], [9.34, 0.23, 8.83], [9.51, 1.63, 6.64], [10.86, 5.02, 9.46], [2.35, 9.36, 8.71], [10.56, 0.75, 2.22], [2.37, 6.31, 9.01], [0.77, 4.07, 5.23], [8.3, 9.0, 7.07], [1.76, 7.88, 5.26], [0.08, 3.18, 7.74]], "Zr": [[0.57, 6.05, 5.07], [5.29, 1.86, 7.81], [7.93, 1.63, 9.68], [3.36, 7.46, 3.79], [2.47, 2.61, 5.92]]}}, "density": {"method": "The volume that VASP's r²SCAN+rVV10 gave after the learned potential's quench.", "known_error": "It was 4% from the measured density (root mean square) in 45 oxide glasses and dense films.", "g_per_cm3": 7.43}, "thermal_conductivity": {"method": "Calculated by the harmonic theory of Allen and Feldman, in r²SCAN+rVV10 without spin, by our plane-wave PAW DFT code. That relaxed the cell's atoms again at its volume, to 0.003 eV/Å, and found its force constants by perturbation theory, at 500 eV and Γ. They were interpolated to 4×4×4 wavevectors, with the long-ranged forces of the Born charges. A mode's diffusivity sums its couplings to the others by the heat flux, and we gave that sum's delta function a Gaussian's standard deviation of 1.1 meV, which is four spacings of the lower half of the modes. The modes have Bose–Einstein statistics, and the structure is frozen at every temperature. Anharmonicity, the long free paths of sound waves, any electrons' heat and a film's interfaces are left out.", "known_error": "It usually reads low, and it failed its check on films. For about 55 bulk oxide glasses at room temperature, it gave a median 0.8 of the measured value, and 0.65 to 1.1 for eight in ten. About a quarter of those were measured as diffusivities, which we multiplied by our own heat capacities. For 19 oxide and nitride films the median was 0.8 too, but that range was 0.5 to 1.6, and it predicted the changes between one laboratory's films no better than assuming none. In–Zn and In–Ga–Zn oxides read 0.45 to 0.75, and no oxide of Hf or Zr could be checked. Other temperatures are nearly unchecked, and the cold values can be much lower still, as Si₃N₄'s was at 100 K.", "at_300_k_w_per_m_k": 0.734, "along_x_y_and_z_at_300_k_w_per_m_k": [0.681, 0.723, 0.8], "by_temperature_w_per_m_k": {"100 K": 0.374, "150 K": 0.507, "200 K": 0.608, "250 K": 0.681, "300 K": 0.734, "400 K": 0.801, "500 K": 0.839, "600 K": 0.862}}, "dielectric_response": {"method": "Perturbation theory in r²SCAN+rVV10 by our DFT code, on a shifted 2×2×2 mesh, with the ions' part from the harmonic modes at Γ. One soft mode can dominate that part in a cell.", "known_error": "These weren't themselves checked against measurements. In 356 oxide cells both constants were a median 2% above those of a method in VASP, whose static constant erred by about 25% against measured oxides. That one was 1.6 to 1.8 times too high for five of nine films with much La or Zr, and only 0.4 to 0.6 of the four highest measured constants, those of Nb₂O₅, SrTa₂O₆, LaLuO₃ and a bismuth borate.", "electronic_dielectric_constant": 3.99, "static_dielectric_constant": 17.2, "mean_born_charges_e": {"Al": 2.95, "Ba": 2.82, "Hf": 4.88, "O": -2.39, "Zr": 4.9}}, "run_times": ["r²SCAN+rVV10 relaxation, perturbation theory with a field and Allen–Feldman sums in our DFT code (102 atoms): 936 s on 16 vCPUs (AMD EPYC)."]}